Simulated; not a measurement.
{"formula": "Li2RhF6", "space_group": "P4_2/mnm", "property": "electric field gradients and quadrupole couplings", "method": {"name": "r²SCAN", "program": "dft", "known_error": "In our tests on 74 crystals, none a known magnet or with a U, 83 quadrupole couplings lay typically 10% from the measured ones, but small ones can be far off, and in four salts with nearly degenerate d orbitals Fe's Mössbauer splittings were mostly 1.6 to 3 times too large."}, "notes": ["The gradients are for atoms at rest. Vzz is the tensor's principal value of largest size. A coupling is the size of eQVzz/h, for the isotope's tabulated quadrupole moment Q (Stone, IAEA, INDC(NDS)-0833, 2021). A site's number counts its element's sites in the structure's order.", "The gradients are those of the magnetic state, whose order, uneven filling of the orbitals or slight distortion can give a site a gradient or an asymmetry that the structure's symmetry forbids. Where it makes a site's atoms differ, the largest is given. An NQR line leaves out the hyperfine field of that order, which would split it.", "The remaining notes are on the crystal's structure and ground state.", "r²SCAN can choose the wrong magnetic order, or give one to a crystal that really has none."], "caution": "Some of these results are doubtful; see the notes after them.", "values": {"sites": {"Li": {"Vzz_1e21_V_per_m2": -0.043, "asymmetry": 0.96, "Vzz_axis": "at right angles to c (towards a neighbouring F)", "isotope": "7Li", "quadrupole_coupling_size_MHz": 0.041, "highest_NQR_line_MHz": 0.024}, "Rh": {"Vzz_1e21_V_per_m2": -22.1, "asymmetry": 0.02}, "F1": {"Vzz_1e21_V_per_m2": 15.9, "asymmetry": 0.28}, "F2": {"Vzz_1e21_V_per_m2": 16.9, "asymmetry": 0.05}}}, "structure": {"cell": {"a": 4.609, "c": 9.041}, "sites": [["Li", "4e", 0, 0, 0.3335], ["Rh", "2a", 0, 0, 0], ["F", "4f", 0.2917, 0.2917, 0], ["F", "8j", 0.3042, 0.3042, 0.3401]], "relaxed_in": "r²SCAN", "starting_structure": "a measured one from the Crystallography Open Database"}, "ground_state": {"method": "r²SCAN", "program": "dft", "energy_above_hull_meV_per_atom": 0, "magnetic_order": "ferromagnetic", "kind_of_order_is_decided_in_this_method": false}, "notes_on_the_results": {"notes": ["Where the asymmetry is near 1, Vzz's sign and axis say little.", "The remaining notes are on the crystal's structure and ground state.", "The magnetic order is undecided, since the lowest states are too close to rank with confidence.", "The gap depends on the order: in r²SCAN and on the same k-points, another state, with opposed spins and no net moment, has a gap that is 0.16 eV wider.", "Without a U, the gap in r²SCAN of a compound with moments on an open d shell can be several times too narrow.", "The ground state leaves out spin–orbit coupling, which is strong on Rh, and can change or remove the moments, and with them the order and any gap."]}, "run_times": {"this_property": ["r²SCAN single point with electric field gradients (18 atoms, 192 k-points, spin-polarised): 35 s on 4 vCPUs (AMD EPYC)."]}}